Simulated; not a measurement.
{"formula": "NaBS2", "space_group": "R-3c", "property": "Seebeck coefficient against doping and temperature", "of": {"carriers": "electrons"}, "method": {"name": "Boltzmann equation at a constant relaxation time, on HSE06's bands with spin–orbit coupling, as our own script fitted them to its levels and r²SCAN's", "program": "The DFT code and BoltzTraP2 26.3.1", "known_error": "In our only tests with gaps over 1 eV in r²SCAN, on three oxides and TiCoSb, whose gaps reach 2.2 eV, it fell short of all 14 measured coefficients, typically by a third."}, "notes": ["BoltzTraP2 interpolated the bands from 110 k-points that symmetry leaves distinct, and misses further points near the edges by about 2 meV.", "Each mass is that of one parabolic band with as many electrons and the same conductivity or Seebeck coefficient.", "The values without an axis are for grains of all orientations side by side.", "While one sign of carrier conducts, the coefficient depends on how the relaxation time changes with energy, and not on its length. The second set of values has scattering in proportion to the density of states, which in doped crystals missed measurements by more, nearly always falling short, and sometimes had the wrong sign.", "The highest power factor is sought among the dopings of 10¹⁷ to 10²¹ per cm³ that give the coefficient the carriers' own sign, and leave the Fermi level within 0.5 eV of the gap.", "Doping only moves the Fermi level in the static crystal's bands, which is crude at 10²¹ per cm³. Phonon drag and polarons are left out, and whether the crystal can be so doped or so heated isn't calculated.", "The remaining notes are on the crystal's structure and ground state.", "The gap in r²SCAN is typically 20 to 30% too narrow, by our tests."], "values": {"net_doping_per_cm3": [1e+18, 1e+19, 1e+20, 1e+21], "seebeck_coefficient_microvolt_per_K": {"300 K": [-721, -523, -324, -124], "600 K": [-762, -563, -364, -162], "900 K": [-784, -585, -386, -185]}, "seebeck_coefficient_with_scattering_by_density_of_states_microvolt_per_K": {"300 K": [-718, -520, -324, -139], "600 K": [-776, -577, -379, -179], "900 K": [-797, -598, -400, -198]}, "seebeck_coefficient_by_axis_microvolt_per_K": {"a": {"300 K": [-719, -521, -322, -122], "600 K": [-759, -560, -362, -158], "900 K": [-778, -580, -381, -178]}, "c": {"300 K": [-729, -531, -332, -132], "600 K": [-772, -573, -374, -172], "900 K": [-801, -603, -404, -205]}}, "conductivity_over_relaxation_time_1e18_per_ohm_m_s": {"300 K": [0.012, 0.12, 1.1, 10], "600 K": [0.0096, 0.096, 0.95, 8.8], "900 K": [0.0082, 0.082, 0.82, 7.6]}, "conductivity_over_relaxation_time_by_axis_1e18_per_ohm_m_s": {"a": {"300 K": [0.014, 0.14, 1.4, 12], "600 K": [0.011, 0.11, 1.1, 10], "900 K": [0.0094, 0.094, 0.93, 8.6]}, "c": {"300 K": [0.0073, 0.073, 0.72, 6.9], "600 K": [0.0064, 0.064, 0.64, 6.1], "900 K": [0.0059, 0.059, 0.59, 5.6]}}, "fermi_level_above_the_conduction_band_bottom_eV": {"300 K": [-0.16, -0.1, -0.04, 0.03], "600 K": [-0.37, -0.25, -0.13, 0.01], "900 K": [-0.58, -0.41, -0.23, -0.03]}, "conductivity_mass_in_electron_masses": {"300 K": [2.4, 2.4, 2.5, 2.7], "600 K": [2.9, 2.9, 3.0, 3.2], "900 K": [3.4, 3.4, 3.4, 3.7]}, "seebeck_mass_in_electron_masses": {"300 K": [5.8, 5.8, 5.7, 4.7], "600 K": [4.0, 4.0, 3.9, 3.4], "900 K": [3.2, 3.2, 3.1, 2.8]}, "highest_power_factor_over_relaxation_time_1e10_W_per_m_K2_s": {"300 K": 19, "600 K": 24, "900 K": 26}, "doping_at_that_power_factor_per_cm3": {"300 K": 5e+20, "600 K": 7e+20, "900 K": 9e+20}, "seebeck_coefficient_at_that_power_factor_microvolt_per_K": {"300 K": -182, "600 K": -189, "900 K": -192}, "gap_of_these_bands_eV": 3.49}, "structure": {"cell": {"a": 15.09, "c": 7.475}, "sites": [["Na", "18e", 0.4624, 0, 0.25], ["B", "18e", 0.1182, 0, 0.25], ["S", "18e", 0.2354, 0, 0.25], ["S", "18e", 0.8764, 0, 0.25]], "relaxed_in": "r²SCAN", "starting_structure": "a measured one from the Crystallography Open Database"}, "ground_state": {"method": "r²SCAN", "program": "dft", "energy_above_hull_meV_per_atom": 3, "magnetic_order": "none"}, "notes_on_the_results": {"notes": ["The bands are r²SCAN's, corrected by a fit to HSE06's own levels at 36 k-points. Near the edges the fit misses a point that is left out of it by about 4 meV, on average.", "The bands have a gap of 3.49 eV, against a gap of 2.84 eV in r²SCAN with spin–orbit coupling.", "Within 0.3 eV of their bottom, the conduction bands have minima at Γ (one valley, shared by 2 bands) and at a point near k = (0.33, 0.02, 0.32) (6 valleys, 0.30 eV higher). Here k is in the reciprocal axes of the conventional cell. Valleys with a barrier of under 15 meV between them count as one."]}, "run_times": {"this_property": ["r²SCAN+SOC single point with band energies, 4 runs (24 atoms, 3×3×3 k-mesh): from 12 s (bands at 6 k-points) to 78 s (bands at 84 k-points) on 16 vCPUs (AMD EPYC), summing to 2.5 min.", "Gaussian-process model of a hybrid's correction to the bands, 3 runs: 1 s each on 4 vCPUs (Intel Xeon), summing to 3 s.", "HSE06+SOC single point with band energies, 5 runs (24 atoms, 3×3×3 k-mesh, bands at 6 k-points, light settings): 2.2 to 2.4 min each on 32 vCPUs (AMD EPYC), summing to 12 min.", "BoltzTraP2, band interpolation and Boltzmann transport (24 atoms, 12 bands, 110 irreducible k-points): 4 s on 4 vCPUs (Intel Xeon).", "BoltzTraP2, band interpolation and search for valleys (24 atoms, 12 bands, 110 irreducible k-points): 2 s on 4 vCPUs (Intel Xeon).", "Together these used 6.9 vCPU-hours."]}}